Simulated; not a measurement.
{"formula": "Bi2Cu2ZrO4S2", "space_group": "I4/mmm", "property": "band gap under pressure", "method": {"name": "r²SCAN, from cells of slightly less and more volume with the shape and atoms relaxed, at 0 K", "program": "dft", "known_error": "In our tests of r²SCAN on nine mostly stiff crystals without moments, the gap's dE/d ln V was on average 1.0 eV from the measured one and its dE/dP 7 meV per GPa, though a soft crystal's error per GPa can be many times that."}, "notes": ["The remaining notes are on the crystal's structure and ground state.", "r²SCAN binds monovalent Cu in oxides too weakly against divalent Cu and the metal, by about 0.1 eV for each Cu atom in our test against measurement. So it makes Cu₂O unstable against CuO and Cu, though the real one is stable.", "The ground state's two gaps alone don't show whether spin–orbit coupling has inverted the bands.", "r²SCAN puts Cu's and Ag's filled d levels too high, so such a compound's gap is typically 0.8 to 1.5 eV too narrow, and can close.", "With spin–orbit coupling a gap in r²SCAN is usually too narrow, unless the bands are inverted, so it needn't be nearer the real one than the gap without."], "caution": "Some of these results are doubtful; see the notes after them.", "structure": {"cell": {"a": 3.74, "c": 22.87}, "sites": [["Bi", "4e", 0, 0, 0.3878], ["Cu", "4d", 0, 0.5, 0.25], ["Zr", "2a", 0, 0, 0], ["O", "8g", 0, 0.5, 0.0546], ["S", "4e", 0, 0, 0.1852]], "relaxed_in": "r²SCAN", "starting_structure": "a calculated one from the Alexandria database"}, "values": {"gap_slope_with_pressure_meV_per_GPa": 31.7, "gap_slope_with_log_volume_eV": -3.76, "least_direct_gap_slope_with_log_volume_eV": -6.02, "hydrostatic_bulk_modulus_GPa": 119}, "ground_state": {"method": "r²SCAN", "program": "dft", "energy_above_hull_meV_per_atom": 40, "band_gap_eV": 0.68, "band_gap_with_spin_orbit_eV": 0.39, "magnetic_order": "none"}, "notes_on_the_results": {"notes": ["With 2% less and more volume (steps of 0.02 in ln V), and the shape and atoms relaxed, the pressure changes by +2.49 and −2.25 GPa, which is a bulk modulus of 119 GPa. Each 1% of volume changes a by 0.24% and c by 0.52%.", "The r²SCAN gap changes by +74 meV when squeezed and by −77 meV when stretched, so dE/d ln V is −3.76 eV and dE/dP is 31.7 meV per GPa.", "The least direct gap changes by +118 meV when squeezed and by −122 meV when stretched, so its dE/d ln V is −6.02 eV and its dE/dP is 50.7 meV per GPa.", "Spin–orbit coupling may invert the bands, and these values, which leave it out, could then be far off."]}, "run_times": {"this_property": ["r²SCAN relaxation in a fixed cell, 5 runs (11 atoms, 256 k-points): from 8 s (1 step) to 14 s (4 steps) on 16 vCPUs (AMD EPYC), summing to 52 s.", "r²SCAN single point with band energies, 3 runs (11 atoms): from 15 s (128 k-points, bands at 30 k-points) to 16 s (144 k-points, bands at 31 k-points) on 4 vCPUs (AMD EPYC), summing to 47 s.", "Together these used 17 vCPU-minutes."]}}